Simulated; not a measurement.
{"formula": "LaCoB", "space_group": "P4/nmm", "property": "orbital make-up of the electronic states", "method": {"name": "r²SCAN+rVV10, with Löwdin's projections of the states", "program": "our DFT code", "known_error": "In our tests on 61 crystals, our DFT code and VASP agreed within 0.05 eV on a centre and 1 point on a share nine times in ten, but another choice of orbitals often changes a share by 10 to 60% of itself, and typically moves a centre by 0.1 eV, or by 0.3 for an early metal's d and 0.7 for a metal's p."}, "notes": ["Our DFT code projects the states on free atoms' orbitals, made orthogonal by Löwdin's method, and our own script averages over energy, so counts and shares are approximate.", "A shell's centre is the mean energy of the middle 80% of its filled states, over all its element's atoms, and its marks are the means around their 10% and 90% points. Its count includes its share of the bonds, so a formally empty shell has one too.", "Energies are from the Fermi level, and states are counted down to −12 eV, or −17 for La 5d and B 2p. A shell may have gaps between its marks, so its centre is a mean and needn't be a level. Weight in a distant band can pull a mark far out, and the centre too.", "Densities of states are of both spins, and are converged to about 5%, except beside narrow peaks and in dips. Those at the Fermi level are averaged over about 0.1 eV, so beside a steep edge they take in its tail.", "The rest of the states lies in shells that aren't named, such as most elements' outer s, or in no orbital, as between the atoms. Most metals' empty p shells aren't projected on, so their neighbours' counts and shares take in part of that weight.", "The d shell of La is wide enough to take in part of the neighbours' states, so its weight in the filled states and at the Fermi level can be too high.", "The f shell of La is empty in the free atom, so its count is mixed in from other states, and its weight in the filled states and at the Fermi level depends much on the projection."], "caution": "The crystal's structure or ground state is in some doubt; see the notes after the results.", "structure": {"origin_choice": 2, "cell": {"a": 3.573, "c": 8.345}, "sites": [["La", "2c", 0.25, 0.25, 0.2887], ["Co", "2a", 0.75, 0.25, 0], ["B", "2c", 0.25, 0.25, 0.8926]], "relaxed_in": "r²SCAN+rVV10", "starting_structure": "a calculated one, made by putting other elements into a structure from the Materials Project or the Crystallography Open Database and relaxing it with the learned potential PET-OMat"}, "values": {"filled_shells": {"La 5d": {"electrons_per_atom": 2.2, "centre_eV": -1.86, "lower_mark_eV": -6.3, "upper_mark_eV": -0.2}, "La 4f": {"electrons_per_atom": 0.2, "centre_eV": -1.65, "lower_mark_eV": -5.1, "upper_mark_eV": -0.2}, "Co 3d": {"electrons_per_atom": 7.8, "centre_eV": -2.27, "lower_mark_eV": -4.4, "upper_mark_eV": -0.8}, "B 2p": {"electrons_per_atom": 2.5, "centre_eV": -3.17, "lower_mark_eV": -5.5, "upper_mark_eV": -1.1}}, "states_at_the_fermi_level_per_eV_per_atom": 0.51, "mean_states_per_eV_per_atom_in_ranges_from_the_fermi_level": {"−1.5 to 0 eV": 0.98, "−0.3 to 0 eV": 0.66, "0 to 0.3 eV": 0.5, "0 to 1.5 eV": 0.74}, "shares_at_the_fermi_level_percent": {"La 5d": 56, "Co 3d": 22, "B 2p": 9, "La 4f": 5, "the rest": 8}, "states_at_the_fermi_level_per_eV_per_atom_of_its_element": {"La 5d": 0.84, "La 4f": 0.077, "Co 3d": 0.34, "B 2p": 0.14}}, "ground_state": {"method": "r²SCAN+rVV10", "program": "our DFT code", "energy_above_hull_meV_per_atom": 0, "magnetic_order": "ferromagnetic", "kind_of_order_is_decided_in_this_method": false}, "notes_on_the_results": {"notes": ["Within 1.5 eV of the Fermi level the density of states, per eV and atom and averaged over about 0.1 eV, is highest (1.62) at the lower end of that range. Within 1.5 eV of the Fermi level it is lowest (0.49) at +0.10 eV.", "The remaining notes are on the crystal's structure and ground state.", "DFT often gives a metal weak moments that the real one lacks, so this one's may not be real."]}, "run_times": {"this_property": ["Our DFT code, r²SCAN+rVV10 single point with density of states (6 atoms, 500 k-points, 2,592-point k-mesh for the density of states, spin-polarised): 47 s on 16 vCPUs (AMD EPYC)."]}}